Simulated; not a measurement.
{"material": "amorphous SiO₂/largely crystalline HfO₂ with an oxide layer of 75% Ce and 25% Ac", "family": "dipole layers between amorphous silica and largely crystalline hafnia", "design": {"dopant": "Ac", "codopant": "Ce", "share": 75}, "added_cations_1e14_per_cm2": {"Ac": 1.81, "Ce": 5.44}, "method": "Learned potentials made this structure. NEP89 quenched the two films, and PET-MAD relaxed them, and then, with every mass set to 25 u, melted the middle of the stack at 5000 K, held it at 3200 K for 4.5 ps, cooled it to 1400 K in 9 ps and then to 100 K, and relaxed it. r²SCAN at 500 eV (PAW, Γ point, dipole correction) then relaxed it for up to 12 steps, towards 0.12 eV/Å. Atoms tagged 0 stayed where the potentials put them, and those tagged 2 moved as one body. The undoped stacks' and crystalline oxides' values were calculated beforehand in the DFT code, with the same PAW files. A threshold shift is the vacuum step of a blank, which is the same stack with a layer of HfO₂, less this stack's.", "check_against_measurements": "This method missed its check: for six elements, differences between mean shifts were 0.32 V off, where 0.25 was allowed and predicting no change gives 0.44. That supports a large change's direction, and not its size. The other quantities are unchecked. No measured shift was compared for Ac. No measured shift was compared for Ce.", "limits": "There is no silicon channel, gate metal or fixed charge, and the layer was put at the interface by hand. The potentials have no explicit long-range electrostatics. PET-MAD's energies favour large dipoles more than r²SCAN's do, so it probably exaggerates differences between layers. The slab's free faces can set its gap. The melt's height is fixed by an assumed volume for each oxide, which the added thickness mostly repeats.", "note": "This is one small glass. Its step scatters from glass to glass by 0.6 to 1.2 V, depending on the layer, so only the mean of many is a prediction. A state's shares are as the DFT code divides it among the atoms, and another division would give other shares.", "zero_of_the_shifts": "The blank only adds HfO₂ to HfO₂, which should shift nothing, yet its vacuum step lies 0.26 ± 0.05 V from that of the stack with no layer, for an unknown cause. So the zero of these shifts is unsure by about that much, and those from the blank were mostly more negative than the measured ones.", "threshold_shift_of_all_cells_V": {"mean": -0.595, "standard_error": 0.069, "cells": 121, "mean_from_the_stack_with_no_layer": -0.328}, "r2SCAN": {"vacuum_step_hafnia_less_silica_eV": -1.408, "slab_gap_eV": 1.279, "highest_filled_state_shares": {"O": 0.87, "Si": 0.02, "Hf": 0.0, "Ce": 0.1, "Ac": 0.01}, "lowest_empty_state_shares": {"O": 0.05, "Si": 0.0, "Hf": 0.01, "Ce": 0.95, "Ac": 0.0}, "threshold_shift_V": 0.056, "largest_force_left_eV_per_angstrom": 0.069, "dopants": {"Ac": {"effective_coordination_number": 5.5, "oxygen_bond_angstrom": 2.538, "share_of_its_oxygens_on_Si": 0.25, "share_of_its_oxygens_on_Hf": 0.42}, "Ce": {"effective_coordination_number": 4.71, "oxygen_bond_angstrom": 2.211, "share_of_its_oxygens_on_Si": 0.2, "share_of_its_oxygens_on_Hf": 0.64}}, "Si_O_Si_bridges": 45, "oxygens_on_one_Si": 6, "O_O_bonds": 0}, "structure_from_the_learned_potentials": {"cell_angstrom": [10.5, 10.5, 30.0], "elements": "O O O O Si O O Si O Si O Si O O O O O Si Si O O Si Si Si O Si O O O Si O O O Si Si O O O Si O Si O O Si O Si O O Si O O O O O Si O O O O O O Si O Si Si O O O Si O O Si O O Hf O O O O O Hf O Hf Hf O O O Hf Hf O Hf Hf O O Hf Hf O O O O O O O O O Hf O O Hf Hf O O O O O O O Hf O O O Hf Hf Hf O Hf Hf O O O Hf O O O Hf O O O Hf O Hf O Hf O O Ce O Ac O Ce Ac O O Ce O O Ce O Ce O O O O Ce O O O", "tags": "11101010110011101010101001111111010100000111000000000001100111001111000111221212221211212222211111112212122121221211212111211122221221122111212211111111111111111111111", "positions_angstrom": [[2.777, 5.661, 11.693], [7.73, 8.221, 9.987], [9.75, 2.054, 12.312], [5.884, 2.443, 5.757], [0.751, 1.654, 11.769], [0.564, 1.267, 5.672], [7.191, 2.31, 12.572], [8.22, 1.629, 8.557], [8.898, 6.006, 9.571], [3.967, 5.206, 10.641], [4.979, 0.571, 7.522], [3.121, 4.092, 7.94], [6.683, 8.822, 12.446], [0.562, 9.269, 9.989], [1.226, 6.774, 9.818], [8.508, 2.124, 5.517], [9.255, 9.13, 11.916], [9.2, 8.319, 6.134], [1.572, 8.246, 9.237], [8.0, 7.351, 5.528], [5.583, 1.115, 10.008], [5.835, 0.018, 8.775], [7.928, 8.244, 11.61], [1.862, 1.843, 9.034], [3.276, 1.653, 5.888], [4.433, 7.796, 9.316], [8.386, 1.994, 10.099], [3.189, 4.964, 9.26], [0.09, 5.495, 11.693], [1.38, 6.433, 11.399], [8.251, 6.7, 12.037], [8.369, 4.222, 11.51], [7.012, 6.582, 7.805], [9.068, 5.614, 11.136], [3.934, 6.487, 6.426], [3.074, 8.555, 9.768], [9.583, 1.3, 7.754], [5.411, 6.386, 5.732], [4.66, 1.943, 6.706], [0.157, 7.94, 5.485], [6.974, 6.236, 6.204], [0.93, 0.071, 12.245], [3.167, 1.904, 9.977], [8.397, 2.599, 11.581], [1.915, 0.639, 7.942], [9.534, 1.0, 6.15], [1.792, 3.168, 8.072], [2.84, 7.321, 5.567], [8.152, 7.243, 8.765], [7.395, 0.229, 8.369], [2.162, 9.77, 5.681], [4.149, 7.168, 7.868], [7.429, 4.682, 5.885], [3.195, 5.057, 6.652], [1.643, 8.293, 6.064], [4.428, 1.619, 12.355], [4.861, 6.576, 10.343], [9.048, 9.944, 5.883], [7.467, 2.858, 7.799], [4.097, 8.264, 13.235], [4.759, 3.799, 10.941], [5.631, 8.234, 13.637], [4.41, 3.12, 7.796], [1.981, 0.748, 6.297], [4.539, 2.096, 10.833], [0.684, 1.761, 10.145], [5.492, 9.003, 9.15], [1.704, 2.579, 12.625], [7.337, 3.072, 6.191], [9.196, 7.953, 7.737], [1.437, 8.235, 7.661], [0.337, 9.208, 11.599], [7.111, 4.394, 16.856], [0.553, 8.517, 20.88], [2.236, 0.474, 24.087], [0.483, 6.873, 24.512], [4.173, 8.071, 16.913], [2.239, 9.721, 22.503], [7.523, 3.339, 20.948], [5.736, 9.728, 22.5], [9.235, 0.475, 24.085], [5.736, 7.201, 22.7], [9.12, 9.695, 20.398], [5.736, 0.478, 24.084], [5.205, 5.922, 19.132], [0.47, 3.192, 20.8], [5.736, 1.951, 22.694], [0.438, 1.99, 18.967], [7.487, 8.315, 22.983], [7.486, 4.432, 24.456], [5.736, 5.727, 24.088], [0.487, 3.06, 22.985], [3.987, 4.432, 24.46], [2.163, 8.629, 18.801], [0.663, 7.279, 19.207], [4.048, 7.516, 18.899], [6.004, 2.907, 18.719], [3.982, 3.625, 20.654], [1.144, 7.887, 12.182], [1.961, 3.374, 18.683], [0.486, 4.43, 24.457], [9.236, 7.196, 22.691], [5.675, 8.864, 18.836], [7.489, 6.875, 24.51], [7.468, 8.576, 20.948], [7.487, 3.065, 22.983], [2.236, 7.193, 22.697], [7.612, 0.413, 19.875], [3.985, 8.313, 22.987], [9.172, 4.422, 20.4], [7.486, 9.682, 24.458], [0.484, 9.68, 24.454], [7.41, 8.2, 16.785], [2.236, 1.943, 22.696], [4.499, 0.516, 17.21], [4.159, 0.545, 20.276], [3.984, 6.873, 24.515], [5.912, 4.362, 20.148], [9.237, 1.946, 22.696], [9.85, 1.302, 17.345], [1.49, 6.769, 15.174], [2.092, 4.524, 20.322], [3.985, 3.064, 22.985], [5.944, 9.956, 20.442], [3.917, 8.496, 20.786], [0.293, 5.487, 15.863], [2.236, 5.724, 24.089], [5.735, 4.479, 22.502], [3.985, 1.623, 24.511], [3.987, 9.682, 24.46], [7.831, 2.491, 17.34], [7.485, 1.625, 24.509], [9.234, 9.724, 22.5], [0.506, 9.579, 15.935], [5.707, 9.447, 16.867], [9.237, 4.473, 22.499], [0.486, 1.622, 24.515], [8.431, 2.642, 15.422], [2.256, 9.958, 20.306], [7.228, 0.524, 16.812], [9.236, 5.726, 24.083], [2.165, 1.072, 14.986], [0.487, 8.31, 22.982], [2.238, 4.472, 22.504], [5.737, 9.47, 14.797], [3.48, 2.72, 14.033], [6.193, 6.857, 14.207], [2.614, 8.776, 15.002], [2.483, 6.16, 19.245], [7.896, 6.222, 17.489], [6.858, 4.628, 14.261], [10.312, 6.121, 17.721], [9.225, 3.3, 18.694], [3.951, 1.96, 18.543], [0.285, 5.727, 20.455], [8.922, 5.809, 15.408], [0.168, 1.677, 15.023], [4.423, 4.403, 13.974], [9.186, 9.621, 16.661], [8.951, 0.119, 14.626], [2.093, 0.805, 18.736], [5.657, 2.28, 15.037], [0.22, 0.507, 20.315], [6.996, 0.96, 14.338], [9.54, 8.571, 18.752], [0.905, 3.616, 15.483], [7.754, 5.579, 19.644]]}, "structure_after_r2SCAN": {"cell_angstrom": [10.5, 10.5, 30.0], "elements": "O O O O Si O O Si O Si O Si O O O O O Si Si O O Si Si Si O Si O O O Si O O O Si Si O O O Si O Si O O Si O Si O O Si O O O O O Si O O O O O O Si O Si Si O O O Si O O Si O O Hf O O O O O Hf O Hf Hf O O O Hf Hf O Hf Hf O O Hf Hf O O O O O O O O O Hf O O Hf Hf O O O O O O O Hf O O O Hf Hf Hf O Hf Hf O O O Hf O O O Hf O O O Hf O Hf O Hf O O Ce O Ac O Ce Ac O O Ce O O Ce O Ce O O O O Ce O O O", "tags": "11101010110011101010101001111111010100000111000000000001100111001111000111221212221211212222211111112212122121221211212111211122221221122111212211111111111111111111111", "positions_angstrom": [[2.747, 5.652, 11.685], [7.695, 8.227, 9.943], [9.735, 2.06, 12.297], [5.884, 2.443, 5.757], [0.722, 1.641, 11.71], [0.564, 1.267, 5.672], [7.142, 2.249, 12.504], [8.22, 1.629, 8.557], [8.89, 6.0, 9.567], [3.952, 5.194, 10.654], [4.979, 0.571, 7.522], [3.121, 4.092, 7.94], [6.57, 8.797, 12.292], [0.545, 9.256, 9.966], [1.203, 6.758, 9.806], [8.508, 2.124, 5.517], [9.18, 9.18, 11.837], [9.2, 8.319, 6.134], [1.566, 8.23, 9.235], [8.0, 7.351, 5.528], [5.58, 1.113, 10.011], [5.835, 0.018, 8.775], [7.89, 8.241, 11.555], [1.862, 1.843, 9.034], [3.276, 1.653, 5.888], [4.425, 7.788, 9.323], [8.397, 2.002, 10.09], [3.191, 4.946, 9.268], [0.076, 5.436, 11.67], [1.345, 6.407, 11.383], [8.292, 6.735, 12.01], [8.321, 4.222, 11.516], [7.012, 6.582, 7.805], [9.05, 5.604, 11.132], [3.934, 6.487, 6.426], [3.06, 8.535, 9.774], [9.583, 1.3, 7.754], [5.411, 6.386, 5.732], [4.66, 1.943, 6.706], [0.157, 7.94, 5.485], [6.974, 6.236, 6.204], [0.843, 0.061, 12.229], [3.159, 1.89, 9.989], [8.372, 2.597, 11.572], [1.915, 0.639, 7.942], [9.534, 1.0, 6.15], [1.792, 3.168, 8.072], [2.84, 7.321, 5.567], [8.152, 7.243, 8.765], [7.395, 0.229, 8.369], [2.162, 9.77, 5.681], [4.149, 7.168, 7.868], [7.429, 4.682, 5.885], [3.195, 5.057, 6.652], [1.643, 8.293, 6.064], [4.464, 1.544, 12.381], [4.86, 6.556, 10.336], [9.048, 9.944, 5.883], [7.467, 2.858, 7.799], [3.891, 8.177, 12.841], [4.736, 3.782, 10.99], [5.407, 8.036, 13.28], [4.41, 3.12, 7.796], [1.981, 0.748, 6.297], [4.525, 2.064, 10.867], [0.649, 1.733, 10.096], [5.469, 9.007, 9.141], [1.75, 2.537, 12.483], [7.337, 3.072, 6.191], [9.196, 7.953, 7.737], [1.437, 8.235, 7.661], [0.268, 9.196, 11.56], [6.932, 4.019, 16.695], [0.33, 7.902, 20.552], [2.021, -0.145, 23.767], [0.268, 6.254, 24.191], [4.02, 7.521, 16.606], [2.024, 9.102, 22.183], [7.304, 2.74, 20.631], [5.522, 9.109, 22.18], [9.02, -0.144, 23.765], [5.521, 6.582, 22.38], [8.9, 9.062, 20.06], [5.521, -0.141, 23.764], [5.017, 5.361, 18.828], [0.257, 2.585, 20.492], [5.521, 1.332, 22.374], [0.203, 1.395, 18.681], [7.272, 7.696, 22.663], [7.272, 3.814, 24.136], [5.521, 5.108, 23.768], [0.273, 2.441, 22.665], [3.772, 3.813, 24.14], [1.956, 8.053, 18.468], [0.481, 6.681, 18.899], [3.851, 6.936, 18.553], [5.757, 2.37, 18.406], [3.768, 3.039, 20.33], [1.038, 7.86, 12.168], [1.739, 2.78, 18.376], [0.271, 3.811, 24.136], [9.022, 6.577, 22.37], [5.501, 8.263, 18.534], [7.274, 6.256, 24.19], [7.258, 7.95, 20.625], [7.272, 2.446, 22.662], [2.021, 6.574, 22.377], [7.4, -0.201, 19.589], [3.77, 7.694, 22.667], [8.959, 3.83, 20.1], [7.272, 9.064, 24.138], [0.27, 9.061, 24.134], [7.207, 7.736, 16.422], [2.021, 1.324, 22.376], [4.204, -0.063, 16.901], [3.959, -0.044, 19.95], [3.769, 6.254, 24.195], [5.703, 3.795, 19.856], [9.022, 1.328, 22.376], [9.657, 0.744, 17.04], [1.185, 6.472, 15.039], [1.872, 3.932, 20.005], [3.771, 2.445, 22.665], [5.736, 9.351, 20.14], [3.706, 7.904, 20.461], [0.036, 5.079, 15.564], [2.021, 5.105, 23.769], [5.521, 3.86, 22.182], [3.771, 1.004, 24.191], [3.773, 9.063, 24.14], [7.548, 2.026, 17.054], [7.27, 1.006, 24.189], [9.019, 9.105, 22.18], [0.247, 9.37, 15.383], [5.52, 8.945, 16.595], [9.022, 3.854, 22.179], [0.271, 1.003, 24.194], [8.264, 2.234, 15.217], [2.052, 9.358, 19.987], [6.993, 0.037, 16.583], [9.021, 5.107, 23.763], [2.018, 0.804, 14.876], [0.272, 7.691, 22.662], [2.023, 3.853, 22.184], [5.469, 9.13, 14.568], [3.274, 2.5, 14.119], [5.949, 6.602, 13.677], [2.452, 8.476, 14.765], [2.291, 5.574, 18.946], [7.718, 5.815, 17.324], [6.586, 4.374, 14.082], [10.085, 5.505, 17.47], [8.987, 2.708, 18.413], [3.716, 1.396, 18.235], [0.09, 5.128, 20.149], [8.65, 5.499, 15.217], [-0.051, 1.245, 14.814], [4.141, 4.224, 14.21], [8.942, 9.153, 16.253], [8.551, -0.261, 14.355], [1.872, 0.229, 18.467], [5.508, 1.984, 15.061], [-0.022, -0.111, 19.991], [6.662, 0.657, 14.048], [9.318, 7.958, 18.371], [0.724, 3.235, 15.204], [7.545, 5.029, 19.429]]}, "run_times": ["melt and quench of 2 cells with the learned potential PET-MAD, 64 runs (167 atoms): 2,176 to 5,663 s each on 4 vCPUs (AMD EPYC, Intel Xeon).", "r²SCAN relaxation, 126 runs (167 atoms): 623 to 8,731 s each on 16 vCPUs (AMD EPYC, Intel Xeon).", "HSE06 single point, 4 runs (167 atoms): 1,169 to 1,828 s each on 16 vCPUs (AMD EPYC, Intel Xeon).", "r²SCAN relaxation, with no result as it passed its time limit: 21,604 s on 16 vCPUs (Intel Xeon)."]}